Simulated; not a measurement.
{"material": "amorphous SiO₂/largely crystalline HfO₂ with an oxide layer of 50% Ce and 50% Po", "family": "dipole layers between amorphous silica and largely crystalline hafnia", "design": {"dopant": "Ce", "codopant": "Po", "share": 50}, "added_cations_1e14_per_cm2": {"Ce": 3.63, "Po": 3.63}, "method": "Learned potentials made this structure. NEP89 quenched the two films, and PET-MAD relaxed them, and then, with every mass set to 25 u, melted the middle of the stack at 5000 K, held it at 3200 K for 4.5 ps, cooled it to 1400 K in 9 ps and then to 100 K, and relaxed it. r²SCAN at 500 eV (PAW, Γ point, dipole correction) then relaxed it for up to 12 steps, towards 0.12 eV/Å. Atoms tagged 0 stayed where the potentials put them, and those tagged 2 moved as one body. The undoped stacks' and crystalline oxides' values were calculated beforehand in the DFT code, with the same PAW files. A threshold shift is the vacuum step of a blank, which is the same stack with a layer of HfO₂, less this stack's.", "check_against_measurements": "This method missed its check: for six elements, differences between mean shifts were 0.32 V off, where 0.25 was allowed and predicting no change gives 0.44. That supports a large change's direction, and not its size. The other quantities are unchecked. No measured shift was compared for Ce. No measured shift was compared for Po.", "limits": "There is no silicon channel, gate metal or fixed charge, and the layer was put at the interface by hand. The potentials have no explicit long-range electrostatics. PET-MAD's energies favour large dipoles more than r²SCAN's do, so it probably exaggerates differences between layers. The slab's free faces can set its gap. The melt's height is fixed by an assumed volume for each oxide, which the added thickness mostly repeats.", "note": "This is one small glass. Its step scatters from glass to glass by 0.6 to 1.2 V, depending on the layer, so only the mean of many is a prediction. A state's shares are as the DFT code divides it among the atoms, and another division would give other shares.", "zero_of_the_shifts": "The blank only adds HfO₂ to HfO₂, which should shift nothing, yet its vacuum step lies 0.26 ± 0.05 V from that of the stack with no layer, for an unknown cause. So the zero of these shifts is unsure by about that much, and those from the blank were mostly more negative than the measured ones.", "threshold_shift_of_all_cells_V": {"mean": -0.741, "standard_error": 0.06, "cells": 122, "mean_from_the_stack_with_no_layer": -0.474}, "r2SCAN": {"vacuum_step_hafnia_less_silica_eV": -0.096, "slab_gap_eV": 0.237, "highest_filled_state_shares": {"O": 0.94, "Si": 0.0, "Hf": 0.05, "Ce": 0.0, "Po": 0.0}, "lowest_empty_state_shares": {"O": 0.03, "Si": 0.0, "Hf": 0.0, "Ce": 0.97, "Po": 0.0}, "threshold_shift_V": -1.53, "largest_force_left_eV_per_angstrom": 0.283, "dopants": {"Ce": {"effective_coordination_number": 3.64, "oxygen_bond_angstrom": 2.159, "share_of_its_oxygens_on_Si": 0.62, "share_of_its_oxygens_on_Hf": 0.23}, "Po": {"effective_coordination_number": 3.94, "oxygen_bond_angstrom": 2.11, "share_of_its_oxygens_on_Si": 0.22, "share_of_its_oxygens_on_Hf": 0.83}}, "Si_O_Si_bridges": 39, "oxygens_on_one_Si": 18, "O_O_bonds": 0}, "structure_from_the_learned_potentials": {"cell_angstrom": [10.5, 10.5, 30.0], "elements": "O Si O O O O O O O O O O O Si Si Si O O Si Si O O O O Si Si O Si Si O Si O Si O O O O Si O Si Si O O O Si O O O O O Si O O O O O O O Si O Si O Si O O Si Si Si Si O O O O Hf O O O Hf O O O Hf O O Hf O O Hf Hf O O Hf O O O O Hf O O O O Hf Hf O Hf O Hf Hf O Hf O O O Hf O O Hf O O Hf O O O Hf Hf O Hf O O O O Hf Hf O O Hf O O O O O Hf O O O Ce O O O O O O O Po Po O O O O Po Po O Ce Ce O O O Ce", "tags": "100110001110111100110010000011100110110001111101011010011110000111001100121121222111221122211111122121222221211212221121221121112212211221112221111111111111111111111111", "positions_angstrom": [[5.56, 9.936, 10.642], [8.002, 7.991, 6.272], [7.133, 3.147, 7.643], [8.046, 6.356, 9.568], [0.937, 4.543, 10.097], [8.863, 3.274, 5.735], [6.727, 7.056, 5.886], [1.797, 2.548, 8.722], [7.681, 9.883, 12.108], [1.496, 7.05, 10.82], [6.691, 2.413, 14.347], [3.029, 1.208, 6.808], [0.016, 2.422, 11.01], [6.105, 9.459, 12.137], [10.249, 8.52, 14.466], [4.75, 4.71, 11.414], [7.755, 9.486, 5.61], [6.931, 1.698, 5.386], [8.289, 2.605, 14.714], [2.643, 8.012, 11.574], [6.109, 5.636, 8.018], [7.339, 0.576, 7.747], [9.955, 7.076, 15.145], [2.779, 5.827, 8.624], [5.842, 5.8, 6.431], [6.678, 1.872, 8.514], [9.803, 2.257, 8.191], [6.895, 0.259, 6.188], [4.796, 8.955, 9.619], [2.499, 2.599, 11.379], [7.44, 5.123, 15.855], [10.271, 7.116, 8.403], [10.006, 3.238, 6.872], [3.718, 2.061, 13.758], [9.054, 2.082, 13.312], [5.298, 10.439, 6.19], [5.777, 5.634, 10.584], [10.314, 1.536, 12.442], [10.113, 4.796, 7.318], [2.876, 5.554, 7.024], [8.895, 7.682, 9.062], [7.28, 1.985, 9.977], [1.392, 8.589, 14.541], [5.913, 7.901, 9.153], [9.161, 9.296, 11.791], [6.008, 7.674, 18.803], [8.03, 8.326, 7.857], [3.26, 5.088, 10.968], [1.516, 6.285, 6.439], [2.462, 9.495, 12.131], [2.413, 2.659, 13.045], [4.183, 9.732, 8.356], [10.094, 0.097, 11.807], [0.881, 2.665, 6.223], [4.234, 6.1, 6.3], [9.164, 8.642, 10.301], [1.184, 5.541, 16.322], [3.686, 8.063, 10.333], [2.097, 5.726, 10.088], [3.01, 3.944, 6.831], [10.464, 6.344, 6.98], [6.355, 4.455, 5.616], [4.367, 0.51, 7.394], [1.838, 4.084, 13.527], [1.173, 1.577, 13.326], [6.4, 6.408, 9.378], [2.219, 2.569, 7.142], [7.271, 3.165, 6.03], [1.418, 2.95, 10.248], [4.996, 4.942, 12.961], [9.401, 7.14, 5.973], [5.075, 1.674, 8.296], [9.629, 9.594, 19.819], [9.176, 10.122, 24.186], [2.888, 3.209, 16.473], [1.466, 6.651, 18.593], [5.676, 8.658, 22.792], [7.515, 3.234, 18.506], [2.176, 0.881, 22.606], [2.177, 3.406, 22.794], [7.427, 0.915, 24.562], [0.769, 8.503, 19.371], [3.439, 6.059, 15.218], [0.747, 7.43, 21.012], [7.425, 7.54, 23.082], [3.925, 6.166, 24.553], [10.392, 8.583, 17.429], [5.718, 1.054, 20.262], [2.177, 10.123, 24.187], [3.928, 8.974, 24.613], [9.174, 0.876, 22.603], [7.792, 8.474, 19.518], [8.883, 1.587, 18.598], [3.988, 1.82, 20.96], [5.877, 2.074, 18.465], [7.26, 7.203, 20.984], [10.053, 6.588, 17.161], [3.927, 0.916, 24.557], [2.177, 8.656, 22.795], [7.721, 9.535, 17.711], [5.677, 6.132, 22.601], [2.469, 5.843, 20.546], [3.926, 2.291, 23.086], [9.176, 3.401, 22.797], [5.676, 4.875, 24.182], [7.423, 3.726, 24.612], [3.925, 7.542, 23.084], [2.986, 6.352, 17.292], [7.425, 8.974, 24.609], [5.006, 6.766, 13.882], [4.793, 10.197, 19.116], [0.428, 3.723, 24.612], [4.008, 5.673, 18.748], [5.677, 10.124, 24.186], [9.178, 8.653, 22.794], [0.424, 6.164, 24.562], [9.008, 0.883, 20.478], [3.863, 7.338, 20.957], [9.18, 6.125, 22.601], [2.144, 1.239, 20.435], [2.171, 6.13, 22.603], [3.927, 3.725, 24.612], [0.762, 4.708, 20.546], [9.338, 0.003, 16.948], [0.426, 7.536, 23.087], [3.415, 8.234, 17.373], [5.449, 6.041, 20.38], [0.738, 0.858, 17.046], [0.427, 8.972, 24.614], [7.426, 6.167, 24.554], [6.877, 4.707, 19.647], [2.176, 4.874, 24.185], [7.425, 2.288, 23.088], [9.339, 7.011, 19.174], [1.977, 9.986, 19.704], [0.427, 2.288, 23.086], [5.676, 3.408, 22.792], [4.474, 8.594, 14.741], [8.183, 6.126, 16.84], [0.292, 1.819, 20.962], [5.679, 0.882, 22.605], [9.176, 4.873, 24.186], [0.424, 0.913, 24.558], [8.685, 1.733, 15.983], [6.366, 5.991, 15.05], [3.23, 10.045, 14.181], [9.484, 9.783, 15.081], [3.154, 7.065, 12.804], [5.928, 7.918, 12.477], [5.06, 3.163, 11.06], [9.471, 4.351, 18.388], [2.105, 2.565, 18.95], [7.245, 10.153, 20.513], [1.606, 6.046, 14.256], [5.26, 9.139, 17.496], [8.506, 4.213, 14.945], [6.689, 3.947, 16.752], [4.014, 4.74, 21.03], [9.734, 8.289, 12.898], [9.34, 5.242, 20.336], [1.006, 2.833, 17.335], [4.281, 0.532, 16.099], [6.334, 2.066, 12.231], [4.794, 2.461, 16.151], [7.437, 2.219, 20.805], [5.398, 0.089, 13.045], [8.001, 3.848, 11.533], [8.817, 3.711, 9.834]]}, "structure_after_r2SCAN": {"cell_angstrom": [10.5, 10.5, 30.0], "elements": "O Si O O O O O O O O O O O Si Si Si O O Si Si O O O O Si Si O Si Si O Si O Si O O O O Si O Si Si O O O Si O O O O O Si O O O O O O O Si O Si O Si O O Si Si Si Si O O O O Hf O O O Hf O O O Hf O O Hf O O Hf Hf O O Hf O O O O Hf O O O O Hf Hf O Hf O Hf Hf O Hf O O O Hf O O Hf O O Hf O O O Hf Hf O Hf O O O O Hf Hf O O Hf O O O O O Hf O O O Ce O O O O O O O Po Po O O O O Po Po O Ce Ce O O O Ce", "tags": "100110001110111100110010000011100110110001111101011010011110000111001100121121222111221122211111122121222221211212221121221121112212211221112221111111111111111111111111", "positions_angstrom": [[5.661, 9.934, 10.643], [8.002, 7.991, 6.272], [7.133, 3.147, 7.643], [8.041, 6.372, 9.579], [0.94, 4.586, 10.095], [8.863, 3.274, 5.735], [6.727, 7.056, 5.886], [1.797, 2.548, 8.722], [7.851, 9.82, 12.138], [1.586, 7.088, 10.88], [6.787, 2.394, 14.448], [3.029, 1.208, 6.808], [0.02, 2.462, 11.018], [6.276, 9.448, 12.108], [10.513, 8.45, 14.398], [4.762, 4.708, 11.318], [7.755, 9.486, 5.61], [6.931, 1.698, 5.386], [8.419, 2.519, 14.698], [2.795, 8.009, 11.605], [6.109, 5.636, 8.018], [7.339, 0.576, 7.747], [10.215, 6.984, 15.036], [2.779, 5.827, 8.624], [5.842, 5.8, 6.431], [6.678, 1.872, 8.514], [9.803, 2.257, 8.191], [6.895, 0.259, 6.188], [4.856, 8.989, 9.61], [2.504, 2.596, 11.292], [7.665, 5.069, 15.813], [10.271, 7.116, 8.403], [10.006, 3.238, 6.872], [3.884, 1.968, 13.442], [9.116, 2.015, 13.276], [5.298, 10.439, 6.19], [5.752, 5.712, 10.564], [10.385, 1.514, 12.412], [10.113, 4.796, 7.318], [2.876, 5.554, 7.024], [8.895, 7.682, 9.062], [7.246, 1.99, 9.989], [1.658, 8.473, 14.487], [5.943, 7.934, 9.09], [9.322, 9.271, 11.771], [6.37, 7.642, 18.719], [8.03, 8.326, 7.857], [3.258, 5.096, 10.979], [1.516, 6.285, 6.439], [2.69, 9.482, 12.215], [2.494, 2.61, 12.943], [4.183, 9.732, 8.356], [10.239, 0.086, 11.727], [0.881, 2.665, 6.223], [4.234, 6.1, 6.3], [9.236, 8.63, 10.285], [1.468, 5.502, 16.263], [3.762, 8.079, 10.316], [2.108, 5.758, 10.095], [3.01, 3.944, 6.831], [10.464, 6.344, 6.98], [6.355, 4.455, 5.616], [4.367, 0.51, 7.394], [2.066, 4.036, 13.527], [1.242, 1.584, 13.297], [6.409, 6.446, 9.351], [2.219, 2.569, 7.142], [7.271, 3.165, 6.03], [1.393, 2.988, 10.215], [5.123, 4.774, 12.873], [9.401, 7.14, 5.973], [5.075, 1.674, 8.296], [9.997, 9.606, 19.605], [9.559, 10.076, 24.099], [3.148, 3.088, 16.279], [1.849, 6.557, 18.58], [6.059, 8.612, 22.706], [7.998, 3.281, 18.556], [2.559, 0.835, 22.519], [2.56, 3.36, 22.707], [7.809, 0.869, 24.475], [1.098, 8.411, 19.242], [3.694, 6.028, 15.155], [0.898, 7.269, 20.892], [7.808, 7.494, 22.995], [4.307, 6.12, 24.467], [10.792, 8.507, 17.292], [6.121, 0.99, 20.253], [2.559, 10.077, 24.1], [4.31, 8.928, 24.527], [9.557, 0.829, 22.516], [8.135, 8.479, 19.423], [9.357, 1.615, 18.525], [4.373, 1.754, 20.878], [6.302, 2.06, 18.452], [7.668, 7.195, 20.893], [10.293, 6.494, 17.066], [4.309, 0.87, 24.47], [2.559, 8.61, 22.708], [8.023, 9.53, 17.608], [6.06, 6.086, 22.514], [2.873, 5.723, 20.484], [4.309, 2.245, 23.0], [9.559, 3.355, 22.711], [6.059, 4.829, 24.096], [7.806, 3.679, 24.526], [4.307, 7.496, 22.997], [3.31, 6.355, 17.22], [7.808, 8.928, 24.522], [5.217, 6.691, 13.809], [5.199, 10.194, 19.034], [0.81, 3.676, 24.526], [4.469, 5.601, 18.508], [6.06, 10.078, 24.099], [9.56, 8.607, 22.708], [0.806, 6.118, 24.476], [9.438, 0.855, 20.398], [4.227, 7.262, 20.834], [9.562, 6.079, 22.515], [2.555, 1.094, 20.371], [2.553, 6.084, 22.517], [4.31, 3.679, 24.525], [1.18, 4.564, 20.447], [9.675, -0.043, 16.88], [0.808, 7.49, 23.001], [3.736, 8.243, 17.323], [5.853, 6.029, 20.274], [1.082, 0.828, 16.815], [0.81, 8.926, 24.527], [7.808, 6.12, 24.467], [7.343, 4.712, 19.703], [2.558, 4.828, 24.099], [7.808, 2.242, 23.001], [9.662, 7.067, 19.002], [2.343, 9.829, 19.679], [0.809, 2.242, 23.0], [6.059, 3.362, 22.705], [4.768, 8.496, 14.731], [8.401, 6.167, 16.698], [0.72, 1.756, 20.85], [6.062, 0.836, 22.518], [9.559, 4.827, 24.099], [0.807, 0.867, 24.471], [8.857, 1.625, 15.936], [6.556, 5.837, 14.952], [3.502, 9.994, 14.253], [9.776, 9.723, 15.018], [3.376, 7.017, 12.765], [6.071, 7.897, 12.415], [5.053, 3.184, 10.869], [9.79, 4.455, 18.285], [2.636, 2.299, 18.761], [7.661, 10.13, 20.469], [1.852, 5.999, 14.231], [5.607, 9.095, 17.415], [8.701, 4.123, 14.915], [7.007, 3.943, 16.834], [4.436, 4.66, 20.839], [9.986, 8.266, 12.831], [9.849, 5.409, 20.33], [1.386, 2.736, 17.302], [4.666, 0.509, 16.08], [6.017, 2.21, 12.421], [5.129, 2.434, 16.577], [7.857, 2.195, 20.687], [5.571, 0.036, 13.077], [7.927, 3.878, 11.572], [8.737, 3.653, 9.904]]}, "run_times": ["melt and quench of 2 cells with the learned potential PET-MAD, 64 runs (168 atoms): 2,161 to 6,933 s each on 4 vCPUs (AMD EPYC, Intel Xeon).", "r²SCAN relaxation, 127 runs (168 atoms): 713 to 6,654 s each on 16 vCPUs (AMD EPYC, Intel Xeon).", "HSE06 single point, 4 runs (168 atoms): 959 to 1,657 s each on 16 vCPUs (AMD EPYC, Intel Xeon).", "r²SCAN relaxation, with no result as it passed its time limit: 21,604 s on 16 vCPUs (Intel Xeon)."]}